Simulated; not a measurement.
{"material": "amorphous Hf₅₀Al₂₉La₂₁ oxynitride with 11% N", "family": "amorphous high-κ oxides", "design": {"base": "Hf", "second": "La", "second_percent": 21, "third": "Al", "third_percent": 29, "fourth": null, "fourth_percent": 0, "nitrogen": 11}, "nominal_atomic_percent": {"Al": 10.91, "Hf": 18.81, "La": 7.9, "N": 6.86, "O": 55.53}, "method": "One cell of this glass, which learned potentials quenched from the melt and DFT then relaxed. One cell's values scatter about the glass's. Springs kept the hot anions from pairing. So fast a quench leaves more disorder than a real glass has, and the composition may really crystallise or unmix. VASP then calculated the cells in r²SCAN+rVV10 at one k-point, without spin. A cell counts as relaxed if no force is over 0.15 eV/Å. A learned potential proposes how the ions follow a strain or a field, and directions in which it slides are pinned. That can leave one cell's modulus a fifth too high. The moduli are Voigt's averages, an upper bound. Neighbours are counted within 1.32 times the cation's usual distance to its three nearest anions, and their means are over the cations. The mean bond length averages each kind of bond's median. The formation energy is from the elements' crystals and molecules, whose runs had their own cutoff and k-meshes, with no correction. The electrons' responses are plain r²SCAN's. The spectrum is of independent electrons on a finer mesh, with the empty bands raised by HSE06's shift. Tauc's line is fitted where α is 30,000 to 200,000 per cm, and no gap is given where it ends well below the cells' lowest transitions. The index is at 633 nm, from ε∞ in a finite field, with that spectrum's dispersion.", "check_against_measurements": {"summary": "Against measurements on dense films and bulk glasses of oxides and oxynitrides, this method's mean error, and its root-mean-square error in a change, were: density 1% low and 5% (45 cases); Young's modulus 18% low and 21% (29 cases); index 1% high and 3% (34 cases); dielectric constant κ 3% low and 37% (76 cases); Tauc gap 13% low and 23% (31 cases, and 1 with no value). Over amorphous materials of all sorts, they were 1% high and 2% for 50 bond lengths, and 1% high and 13% for 53 coordination numbers. No formation energy or thermal conductivity was compared.", "properties": {"density": {"bar": "met", "least_change_taken_as_resolved": "12%"}, "Young's modulus": {"bar": "missed, with an error in a change of 21% (23% among films), against a bar of 11% and 64% for predicting no change", "least_change_taken_as_resolved": "26%"}, "refractive index": {"bar": "missed, with an error in a change of 4.1% among films, against a bar of 3.5% and 19% for predicting no change", "least_change_taken_as_resolved": "7%"}, "dielectric constant κ": {"bar": "missed, with an error in a change of 37% (45% among films), against a bar of 15% and 90% for predicting no change", "least_change_taken_as_resolved": "57%"}, "Tauc gap": {"bar": "missed, with an error in a change of 23%, against a bar of 9% and 39% for predicting no change", "least_change_taken_as_resolved": "26%"}, "mean bond length": {"bar": "missed, with an error in a change of 2.7% among films, against a bar of 2% and 22% for predicting no change", "least_change_taken_as_resolved": "4%"}, "mean coordination number": {"bar": "missed, with an error in a change of 13% (15% among films), against a bar of 10% and 69% for predicting no change", "least_change_taken_as_resolved": "17%"}}}, "atoms_in_the_cell": {"Al": 11, "Hf": 19, "La": 8, "N": 7, "O": 56}, "density_g_per_cm3": 7.176, "youngs_modulus_gpa": 122.712, "mean_coordination": 5.789, "mean_bond_length_angstrom": 2.178, "formation_energy_ev_per_atom": -3.352, "static_dielectric_constant": 19.739, "refractive_index": 2.042, "tauc_gap_ev": 4.247, "bulk_modulus_gpa": 115.45, "shear_modulus_gpa": 46.382, "electronic_dielectric_constant": 4.036, "hse06_gap_between_levels_at_gamma_ev": 4.396, "failures": [], "structure_from_the_learned_potential": {"cubic_cell_side_angstrom": 11.021, "positions_angstrom": {"Al": [[6.596, 4.467, 7.87], [7.186, 5.452, 4.869], [3.468, 8.662, 0.068], [5.611, 10.401, 9.35], [0.416, 9.586, 3.913], [0.647, 9.877, 1.003], [8.925, 10.372, 8.541], [1.328, 7.24, 1.823], [6.549, 8.944, 7.277], [4.97, 0.073, 0.957], [7.504, 1.996, 9.47]], "Hf": [[2.314, 0.551, 9.636], [9.783, 7.469, 10.507], [1.854, 5.698, 10.09], [10.248, 4.384, 1.04], [1.451, 0.812, 6.368], [3.005, 3.736, 7.679], [4.575, 6.586, 5.53], [8.883, 0.248, 5.175], [1.351, 6.731, 5.076], [7.438, 5.125, 10.994], [6.034, 9.639, 3.92], [4.279, 5.841, 2.191], [3.525, 9.411, 6.251], [2.894, 3.891, 4.419], [4.857, 6.822, 9.006], [4.079, 1.058, 3.624], [9.013, 8.181, 6.017], [1.896, 2.862, 1.647], [6.508, 8.482, 0.665]], "La": [[9.241, 0.567, 1.099], [10.153, 3.341, 4.568], [10.443, 2.986, 9.055], [0.801, 8.593, 7.928], [4.747, 3.084, 10.484], [5.652, 1.427, 6.656], [6.748, 3.016, 2.793], [9.175, 7.464, 2.687]], "N": [[6.3, 5.454, 9.383], [2.612, 7.564, 6.444], [3.97, 10.415, 10.534], [0.721, 7.799, 3.428], [4.688, 8.544, 4.809], [3.32, 4.041, 2.301], [7.953, 7.145, 0.401]], "O": [[3.153, 6.12, 3.96], [1.274, 4.429, 8.464], [3.052, 7.57, 9.748], [5.036, 1.692, 1.654], [7.212, 8.808, 2.555], [3.297, 2.018, 8.664], [2.321, 10.403, 7.814], [5.737, 4.861, 1.173], [5.051, 10.131, 7.509], [0.174, 3.537, 2.59], [9.646, 10.074, 6.916], [0.729, 1.323, 8.191], [10.785, 7.284, 6.263], [10.871, 6.454, 1.117], [4.544, 10.34, 2.516], [2.55, 6.244, 1.051], [7.881, 1.322, 6.38], [7.906, 3.311, 8.323], [7.233, 2.911, 10.996], [1.939, 8.726, 0.994], [7.298, 9.555, 5.614], [10.687, 1.213, 5.438], [9.41, 5.116, 10.286], [4.688, 7.741, 1.134], [9.779, 9.026, 9.299], [8.505, 4.717, 1.937], [6.364, 5.424, 6.388], [7.223, 10.062, 8.521], [3.524, 0.361, 5.476], [3.617, 5.063, 9.317], [10.062, 2.492, 0.334], [1.361, 9.967, 5.373], [0.702, 10.947, 10.676], [8.898, 0.885, 9.492], [4.712, 2.808, 4.444], [5.673, 8.483, 9.785], [1.111, 4.135, 0.104], [8.725, 1.322, 3.326], [9.662, 9.422, 4.304], [0.42, 6.915, 9.47], [7.924, 3.924, 4.567], [10.105, 8.995, 0.901], [0.383, 10.698, 2.513], [3.59, 4.875, 6.116], [5.215, 7.624, 7.246], [6.053, 0.595, 4.268], [2.207, 2.676, 6.089], [2.705, 1.855, 0.163], [0.995, 4.772, 4.875], [5.155, 3.44, 7.796], [7.866, 7.742, 7.462], [2.256, 1.948, 3.476], [5.739, 5.812, 3.849], [5.939, 1.201, 9.279], [8.361, 6.739, 4.721], [6.598, 10.512, 0.394]]}}, "structure_relaxed_by_dft": {"cubic_cell_side_angstrom": 11.026, "positions_angstrom": {"Al": [[6.598, 4.503, 7.875], [7.182, 5.455, 4.875], [3.467, 8.659, 0.059], [5.645, 10.409, 9.385], [0.405, 9.585, 3.932], [0.658, 9.892, 1.018], [8.938, 10.391, 8.539], [1.337, 7.251, 1.821], [6.569, 8.95, 7.297], [4.953, 0.064, 0.957], [7.514, 2.008, 9.454]], "Hf": [[2.32, 0.565, 9.638], [9.784, 7.495, 10.502], [1.866, 5.717, 10.093], [10.278, 4.41, 1.014], [1.458, 0.81, 6.379], [3.011, 3.745, 7.689], [4.574, 6.586, 5.534], [8.886, 0.232, 5.204], [1.355, 6.715, 5.077], [7.443, 5.129, 11.003], [6.036, 9.618, 3.921], [4.276, 5.851, 2.2], [3.552, 9.406, 6.281], [2.888, 3.881, 4.415], [4.84, 6.833, 8.985], [4.086, 1.03, 3.643], [9.021, 8.163, 6.017], [1.914, 2.851, 1.635], [6.501, 8.483, 0.647]], "La": [[9.284, 0.614, 1.079], [10.126, 3.302, 4.517], [10.419, 3.031, 8.995], [0.811, 8.594, 7.929], [4.766, 3.091, 10.493], [5.614, 1.438, 6.677], [6.71, 3.036, 2.811], [9.176, 7.459, 2.674]], "N": [[6.29, 5.478, 9.4], [2.629, 7.549, 6.463], [3.969, 10.41, 10.53], [0.722, 7.804, 3.437], [4.656, 8.542, 4.786], [3.32, 4.055, 2.297], [7.957, 7.15, 0.393]], "O": [[3.154, 6.115, 3.966], [1.273, 4.447, 8.47], [3.041, 7.575, 9.738], [5.042, 1.675, 1.673], [7.207, 8.798, 2.538], [3.327, 2.013, 8.657], [2.333, 10.403, 7.833], [5.746, 4.861, 1.181], [5.076, 10.154, 7.526], [0.15, 3.451, 2.538], [9.652, 10.061, 6.918], [0.754, 1.342, 8.211], [10.81, 7.286, 6.267], [10.881, 6.467, 1.121], [4.55, 10.328, 2.517], [2.554, 6.255, 1.044], [7.856, 1.234, 6.453], [7.91, 3.344, 8.316], [7.238, 2.915, 10.988], [1.942, 8.733, 0.986], [7.295, 9.513, 5.615], [10.669, 1.24, 5.487], [9.414, 5.124, 10.281], [4.687, 7.731, 1.119], [9.809, 9.061, 9.309], [8.545, 4.738, 1.956], [6.342, 5.464, 6.392], [7.245, 10.037, 8.559], [3.497, 0.346, 5.488], [3.618, 5.062, 9.321], [10.067, 2.527, 0.256], [1.33, 9.97, 5.404], [0.719, 10.986, 10.715], [8.909, 0.905, 9.468], [4.708, 2.794, 4.456], [5.655, 8.476, 9.777], [1.148, 4.152, 0.127], [8.713, 1.32, 3.337], [9.651, 9.426, 4.313], [0.414, 6.923, 9.487], [7.887, 3.901, 4.608], [10.13, 8.999, 0.902], [0.391, 10.703, 2.536], [3.549, 4.896, 6.118], [5.204, 7.671, 7.232], [6.029, 0.566, 4.309], [2.231, 2.666, 6.098], [2.75, 1.859, 0.151], [0.966, 4.754, 4.831], [5.156, 3.478, 7.792], [7.881, 7.73, 7.476], [2.281, 1.955, 3.474], [5.745, 5.815, 3.85], [5.952, 1.21, 9.276], [8.392, 6.705, 4.725], [6.57, 10.512, 0.344]]}}, "run_times": ["melt and quench on the learned potential PET-MAD-S 1.6 (with VASP's single points, to correct its pressure), 6 runs (101 atoms): 3,964 to 4,861 s each on 4 vCPUs (AMD EPYC, Intel Xeon).", "r²SCAN+rVV10 relaxation in VASP, 6 runs (101 atoms): 331 to 959 s each on 16 vCPUs (AMD EPYC, Intel Xeon).", "r²SCAN response to a field in VASP, 4 runs (101 atoms): 1,119 to 2,871 s each on 16 vCPUs (AMD EPYC, Intel Xeon).", "r²SCAN+rVV10 force constants in VASP, 4 runs (101 atoms): 539 to 1,610 s each on 16 vCPUs (AMD EPYC).", "r²SCAN+rVV10 elastic constants in VASP, 6 runs (101 atoms): 1,053 to 2,061 s each on 16 vCPUs (AMD EPYC, Intel Xeon).", "HSE06 levels in VASP, 4 runs (101 atoms): 282 to 445 s each on 16 vCPUs (AMD EPYC).", "r²SCAN optical spectrum in VASP, 4 runs (101 atoms): 368 to 1,267 s each on 16 vCPUs (AMD EPYC, Intel Xeon)."]}